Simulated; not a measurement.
{"material": "amorphous Y₂Zr₂O₇ on monolayer WSe₂", "family": "amorphous insulators on monolayer channels", "design": {"channel": "WSe2", "host": "Zr", "guest": "Y", "share": 0.5, "nitrogen": 0}, "what": "band alignment of amorphous Y₂Zr₂O₇ and monolayer WSe₂, as the mean of 16 stacks", "method": "A stack is periodic, with one perfect trigonal prismatic sheet of 12 formula units between the two faces of a film of the insulator. The film was melted and quenched alone by the learned potential PET-MAD, with every mass set to 25 u, and four hydrogens on each face, which extra anions balance (two H₂O in an oxide). Restraints kept it within 21 Å, the anions apart, and each hydrogen on an anion near its face. That potential, with D3's dispersion, laid the sheet on the film and set the stack's height. Then r²SCAN+rVV10 relaxed its atoms for up to about eight steps at Γ, and r²SCAN at one other k-point lined up the sheet and the film's middle by the potentials at their atoms. The insulator's edges are medians over 6 cells of the glass alone, which PET-MAD quenched and r²SCAN relaxed. They are from PBE0 with 1/ε∞ of exact exchange, in one snapshot of PET-MAD's zero-point and 300 K vibrations. The sheet is cut from the 2H crystal, as r²SCAN+rVV10 relaxes that. Its edges are the free sheet's in HSE06, each moved as spin–orbit coupling moves r²SCAN's. The code is our DFT code, but for the crystal, the spin–orbit shifts and the glass's ε∞, which are VASP's. The optical permittivity is from r²SCAN in VASP.", "check_against_measurements": {"summary": "This method failed its check, against 20 barriers for holes by photoemission on MoS₂ and WS₂ of one or more layers. A change of insulator was 1.31 eV off (root mean square), where 0.5 was allowed and predicting no change gives 1.28. The values were 1.0 eV off, and the worst, one each of TiO₂ and ZnO, 2.5 eV. Three changes of channel on silica were 0.95 eV off, against 0.57. Six conduction edges by internal photoemission were from 0.4 eV too low to 1.4 eV too high. These figures are from before hydrogen was tethered to the anions in the melt. The channel's gap, which the barrier for electrons subtracts, is unchecked, as are the density, the permittivity and the bonds.", "properties": {}}, "caveats": ["The barriers rest on the dipoles of the film's faces, which the potential and the assumed amount of hydrogen set, and the standard errors leave that out. The potential feels no long-range field, and nothing keeps a film unpolarised. So a stack's barriers are for the film's middle, between faces whose own can differ by 2 eV. An insulator that is grown on a sheet may meet it quite differently, and its screening of the sheet's gap isn't included.", "A stack has a gap if r²SCAN gives it over 0.3 eV at its one k-point. The others are averaged in, and the mean is unsound if they are the majority.", "By our own rule, a cell is partly crystallised if its cations' strongest Bragg peak is over half a perfect crystal's. Glassy ones have 0.15 to 0.4 of it, and some lie between.", "The hybrid's gaps of these glasses can miss those of real films by about 2 eV either way. Silica's is 9.9 eV against a measured 8.9 (Afanas'ev and Stesmans, 2000).", "The quick quench leaves defects in some films, such as molecules of water, or silicon with under four anions."], "percent_of_stacks_with_a_gap": 100.0, "channel_gap_ev": 1.763, "values": {"electron_barrier_ev": 1.935, "hole_barrier_ev": 2.029, "insulator_gap_ev": 5.727, "density_g_cm3": 5.109, "optical_permittivity": 4.062}, "standard_errors_of_sampling": {"electron_barrier_ev": 0.113, "hole_barrier_ev": 0.086, "insulator_gap_ev": 0.105, "density_g_cm3": 0.079, "optical_permittivity": 0.071}, "standard_deviation_between_stacks_ev": 0.295, "with_the_glass_edges_from": {"r2scan": {"electron_barrier_ev": 1.423, "hole_barrier_ev": 1.12}, "hse06": {"electron_barrier_ev": 1.752, "hole_barrier_ev": 1.836}, "dielectric_dependent_pbe0_at_rest": {"electron_barrier_ev": 2.096, "hole_barrier_ev": 2.211}}, "partly_crystallised_but_counted_with_the_rest": {"stacks": "2 of 16", "cells_of_the_glass": "0 of 6"}, "estimate_for_four_sheets": {"how": "No such stack was calculated. Four free sheets' edges are placed by the potentials at their outermost sheet's atoms, in the monolayer's line-up. They are from a 6×6 k-mesh, which can widen the gap by about 0.1 eV.", "electron_barrier_ev": 2.051, "hole_barrier_ev": 2.086, "channel_gap_ev": 1.59}, "definitions": "The barrier for holes is the channel's valence edge less the insulator's, and that for electrons is the insulator's conduction edge less the channel's. By our own rule, the glass's valence edge passes over one filled level for every 20 anions, which in oxides usually puts it 0.2 to 0.7 eV under the highest, and with nitrogen can put it further. Its conduction edge passes over up to as many empty levels that are spread over fewer than ten atoms.", "run_times": ["r²SCAN and HSE06 on the channel in our DFT code, 2 runs (3 to 12 atoms): 24 to 45 s each on 16 vCPUs (AMD EPYC, Intel Xeon).", "melt, quench and vibrations of the glass with PET-MAD, 6 runs (99 atoms): 1,968 to 2,516 s each on 4 vCPUs (AMD EPYC).", "r²SCAN relaxation of the glass in our DFT code, 6 runs (99 atoms): 97 to 996 s each on 16 vCPUs (AMD EPYC, Intel Xeon).", "levels of the glass in our DFT code, once with HSE06 and twice with dielectric-dependent PBE0, 6 runs (99 atoms): 216 to 471 s each on 16 vCPUs (AMD EPYC, Intel Xeon).", "melt and quench of the film with PET-MAD, 16 runs (133 atoms): 1,495 to 4,224 s each on 4 vCPUs (AMD EPYC).", "relaxation of the sheet on the film with PET-MAD and D3, 16 runs (169 atoms): 485 to 996 s each on 4 vCPUs (AMD EPYC).", "r²SCAN+rVV10 relaxation of the stack in our DFT code, 16 runs (169 atoms): 69 to 184 s each on 16 vCPUs (AMD EPYC, Intel Xeon)."]}